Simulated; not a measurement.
{"formula": "ZrCoGa", "space_group": "P-62m", "property": "dilute substitutional solute", "of": {"solute": "Bi"}, "method": {"name": "r²SCAN supercell, relaxed in a fixed cell and corrected for its strain", "program": "dft", "known_error": "In pure non-magnetic metals, plain r²SCAN missed 22 measured heats of solution by 0.13 eV on average and up to 0.5, 32 changes of volume by 0.6 Å³ and up to 3.8, with transition metals' the worst, and 18 bindings with a vacancy by 0.07 eV and up to 0.2, and all three heats at saturation were 0.3 to 0.7 eV too high; no compound was checked; no magnet was checked in this functional."}, "notes": ["One atom of Bi took the place of one of Ga or Co or Zr in a ferrimagnetic supercell of 54 atoms that repeats every 9.6 Å, and the atoms were relaxed in the fixed cell. Each of five unlike sites was calculated.", "An element's sites are numbered in the order in which the structure lists them.", "The remaining notes are on the crystal's structure and ground state.", "r²SCAN puts the magnetic metals Cr, Fe and Co too low in energy beside many of their compounds, so one that has been made can seem unstable, most of all where that element is among its competing phases.", "r²SCAN can give a metal moments that are too large, or that the real one lacks, and can choose the wrong order."], "caution": "The crystal's structure or ground state is in some doubt; see the notes after the results.", "values": {"replaces": "Ga", "heat_of_solution_from_its_element_eV": 0.15, "chemical_potential_of_the_replaced_atom_for_that_heat_from_its_element_eV": -0.96, "heat_of_solution_at_saturation_eV": 0.78, "change_of_volume_Å3_per_solute_atom": 10.6}, "structure": {"cell": {"a": 7.006, "c": 3.277}, "sites": [["Zr", "3f", 0.3998, 0, 0], ["Co", "1a", 0, 0, 0], ["Co", "2d", "1/3", "2/3", 0.5], ["Ga", "3g", 0.7348, 0, 0.5]], "relaxed_in": "r²SCAN", "starting_structure": "a calculated one from the Materials Project"}, "ground_state": {"method": "r²SCAN", "program": "dft", "energy_above_hull_meV_per_atom": 5, "magnetic_order": "ferrimagnetic", "kind_of_order_is_decided_in_this_method": false}, "notes_on_the_results": {"notes": ["Its heat of solution on Ga is 0.15 eV, counted from rhombohedral Bi (space group R-3m). That is for the growth of the host that favours the solute most, with a chemical potential, counted from the element at 0 K, of −0.96 eV for Ga, in equilibrium with solid ZrGa from the Materials Project, solid Co₂ZrGa from the Materials Project and solid ZrCo from the Materials Project. The heat would be 1.17 eV on Co2, 1.19 eV on Co2, 1.84 eV on Zr and 1.99 eV on Co1, in the growth that favours each. So those differences needn't be site preferences. The Bi prefers the site of Ga to that of Co2 by 1.02 eV where the host is grown poorest in Ga, and the site of Ga to that of Co2 by 0.64 eV where it is poorest in Co or Zr. At saturation the heat on Ga is 0.78 eV, with chemical potentials, counted from the elements at 0 K, of −0.25 eV for Bi and −0.58 eV for Ga, in equilibrium with solid ZrGa from the Materials Project, solid Co₂ZrGa from the Materials Project and solid ZrCoBi from the Materials Project. The higher the heat at saturation, the less dissolves.", "With the Bi on Ga, relaxing moves the nearest atoms: 4 Co by 0.08 Å outwards on average; 6 Zr by 0.09 Å outwards on average. The Bi stays on the site, and as nearest neighbours has 4 Co at 2.56 to 2.67 Å and 6 Zr at 2.98 to 3.05 Å. By the cell's stress and the host's bulk modulus, each atom of Bi would swell the crystal by 10.6 Å³, or 68% of a mean atom's volume. For the fixed cell's strain, 0.04 eV has been taken off its energy there. For a large misfit, larger cells changed the heats by up to 0.2 eV in our three tests, and may change them by more. The Bi has next to no moment. It changes the crystal's net moment by −0.09 μB.", "On Co2 the Bi would change the volume by +20.8 Å³, and has 3 Ga at 2.85 Å, 6 Zr at 2.90 Å and 2 Co at 3.23 to 3.28 Å. On Co2 it would change the volume by +20.8 Å³, and has 3 Ga at 2.85 Å, 6 Zr at 2.90 Å and 2 Co at 3.20 to 3.29 Å. On Zr it would change the volume by +5.9 Å³, and has 5 Co at 2.70 Å, 6 Ga at 2.99 to 3.04 Å and 1 Zr at 3.24 Å. On Co1 it would change the volume by +23.5 Å³, and has 6 Ga at 2.73 to 2.79 Å, 3 Zr at 2.95 Å and 1 Co at 3.18 Å.", "No site between the atoms was calculated. Each cell was relaxed again after the Bi had been pushed 0.3 Å off its place, so that no symmetry could hold it. That gained no more than 0.02 eV. A lower form may still have been missed. Zero-point motion and the entropy of vibrations are left out.", "The remaining notes are on the crystal's structure and ground state.", "The magnetic order is undecided, since most of the net moment is that of Co spins, alone or in chains or layers, on which the other spins' couplings largely cancel, and no order was obtained that differs only in that these alternate."]}, "run_times": {"this_property": ["Choice of a supercell: 2 s on 16 vCPUs (AMD EPYC).", "r²SCAN single point, 8 runs (spin-polarised): from 77 s (9 atoms, 1,050 k-points) to 12 min (54 atoms, 175 k-points) on 16 vCPUs (AMD EPYC), summing to 38 min.", "r²SCAN relaxation in a fixed cell, 15 runs (54 atoms, 3×3×3 k-mesh, spin-polarised): from 95 s (5 steps) to 4.0 min (6 steps) on 16 vCPUs (AMD EPYC), summing to 45 min.", "Together these used 22 vCPU-hours.", "Its runs, timed or not, include those on the perfect crystal, but not any shared ones behind its elements' energies and its competing phases."]}}